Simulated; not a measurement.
{"formula": "Na4Mn3ZrSe8", "space_group": "R-3m", "property": "band gap", "method": {"name": "HSE06, without phonons or spin–orbit coupling", "program": "dft", "known_error": "In our tests HSE06 and r²SCAN disagreed on which magnets are half-metals, as on Co₂MnSi and Co₂FeSi, and we have no test of one spin's gap against measurement."}, "notes": ["HSE06 exaggerates a metal's splitting of the spins, and can make a half-metal of one that really has no such gap, or no moments.", "The calculation keeps the crystal's symmetry, so it could miss a gap that needs orbitals or charges to order, or atoms to pair.", "The remaining notes are on the crystal's structure and ground state.", "Without a U, r²SCAN can turn an insulating sulfide or selenide with moments into a metal, as r²SCAN did GaV₄S₈ in our tests, though most such metals had no gap in HSE06 either.", "r²SCAN can give a metal moments that are too large, or that the real one lacks, and can choose the wrong order."], "values": {"band_gap_eV": 0.0, "gap_of_one_spin_eV": 2.18}, "structure": {"cell": {"a": 7.715, "c": 20.673}, "sites": [["Na", "3a", 0, 0, 0], ["Na", "9e", 0.5, 0, 0], ["Mn", "9d", 0.5, 0, 0.5], ["Zr", "3b", 0, 0, 0.5], ["Se", "6c", 0, 0, 0.2341], ["Se", "18h", 0.1658, 0.8342, 0.0942]], "relaxed_in": "r²SCAN", "starting_structure": "a calculated one from the Alexandria database"}, "ground_state": {"method": "r²SCAN", "program": "dft", "energy_above_hull_meV_per_atom": 17, "band_gap_eV": 0.0, "magnetic_order": "ferromagnetic"}, "notes_on_the_results": {"notes": ["It is a half-metal in HSE06: the minority spin has a gap of 2.18 eV, with the Fermi level about 0.5 eV above the gap's lower edge.", "In r²SCAN it is a half-metal too.", "The remaining notes are on the crystal's structure and ground state.", "The ground state's Fermi level lies about 0.5 eV below a gap of about 0.6 eV, with 2 holes between them for every 16 atoms."]}, "run_times": {"this_property": ["HSE06 single point with band energies (16 atoms, 50 k-points, bands at 5 k-points, spin-polarised): 4.2 min on 16 vCPUs (Intel Xeon).", "HSE06 single point with band energies (16 atoms, 50 k-points, bands at 5 k-points, spin-polarised): 1.9 min on 32 vCPUs (Intel Xeon).", "PBEsol+U single point, 2 runs (16 atoms, 2×2×2 k-mesh, spin-polarised): 12 s each on 4 vCPUs (Intel Xeon).", "PBEsol+U search for the lowest filling of the orbitals (16 atoms, 2×2×2 k-mesh, spin-polarised, light settings): 13 s on 4 vCPUs (Intel Xeon).", "Together these used 2.2 vCPU-hours."]}}